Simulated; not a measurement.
{"formula": "HgS", "space_group": "P3_221", "property": "point defect", "of": {"defect": "S on Hg's site"}, "method": {"name": "DD-RSH-CAM supercell at one k-point, with the atoms relaxed from where r²SCAN+rVV10 left them after a search in PBEsol, and corrected for its size, with r²SCAN+rVV10's changes of energy in a larger supercell of 144 atoms", "program": "VASP 6.6.1, with our DFT code for the band gap and the permittivities, and pydefect 0.10.1 for the correction", "known_error": "This sort of defect wasn't checked systematically, but donors' levels deeper than 0.1 eV were 0.4 eV from measured ones on average, and anion vacancies' 0.2 eV; those tests had no larger supercell and no relaxation in the hybrid."}, "notes": ["Charges from +4 to 0 were calculated, in a supercell of 54 atoms whose images lie 12.0 Å apart. There, at one mean-value k-point, away from Γ, VASP relaxed 16 defect structures with PBEsol, and then, with r²SCAN+rVV10, the best at each charge that the defect held. A relaxation stops, often at its first step in the second functional, once it is predicted to gain under 4 meV more in the first or 8 meV in the second, and that gain is counted. One that runs out of steps may have up to 50 meV left. The size correction (after Kumagai and Oba) uses a static permittivity of 15 to 21 by axis.", "The remaining notes are on the crystal's structure and ground state.", "The gap in r²SCAN+rVV10 is typically 20 to 30% too narrow, by our tests."], "caution": "Some of these results are doubtful; see the notes after them.", "values": {"host_band_gap_eV": 2.36, "stable_charges": [2, 0], "further_charges_may_be_stable": true, "transition_levels": [{"charges": "+2/0", "above_valence_band_eV": 0.72, "below_conduction_band_eV": 1.63}]}, "structure": {"cell": {"a": 4.161, "c": 9.534}, "sites": [["Hg", "3a", 0.2768, 0, "2/3"], ["S", "3b", 0.5076, 0, "1/6"]], "relaxed_in": "r²SCAN+rVV10", "starting_structure": "a measured one from the Crystallography Open Database"}, "ground_state": {"method": "r²SCAN+rVV10", "program": "our DFT code", "energy_above_hull_meV_per_atom": 0, "magnetic_order": "none"}, "notes_on_the_results": {"notes": ["VASP then relaxed the perfect cell and three of the defect's structures in DD-RSH-CAM, on the same lattice but without dispersion forces. The perfect cell's atoms moved by up to 0.01 Å, which gained 0.01 eV, and the defect's structures were given the same moves beforehand. The valence-band top is the perfect cell's highest level, moved by r²SCAN's step from its k-point to the true top. The gap of 2.36 eV is DD-RSH-CAM's by our DFT code on r²SCAN's structure, less the 0.02 eV by which relaxing narrowed it at the cell's k-point. These values leave out spin–orbit coupling, which narrows the ground state's gap by 0.02 eV. DD-RSH-CAM's share of exact exchange falls from 100% at short range to 13% at long range, which is the inverse of the crystal's electronic permittivity, and is half way between at 0.4 Å.", "With r²SCAN+rVV10, VASP also relaxed the states that are stable or nearly so in a larger supercell, of 144 atoms whose images lie 15.7 Å apart, and corrected them likewise. That changed their energies by +0.03 eV at +2, +0.20 eV at +1 and +0.24 eV at 0. DD-RSH-CAM wasn't run in that cell, and its energies at those charges are given the same changes. A still larger cell might move a level by up to as much again, either way.", "As the Fermi level rises through the gap, the defect's charge goes from +2 to 0. (+2/0) lies 0.72 eV above the valence-band top and 1.63 eV below the conduction-band bottom. It takes more than one electron at once (negative U), and there the charge +1 lies 0.15 eV higher. No negative state was found to be stable in the gap.", "Counting from the valence-band top, the study from r²SCAN+rVV10's energies, in HSE06's gap of 2.2 eV, has (+2/+1) at 0.38 eV; (+1/0) at 0.45 eV. That puts (+2/+1) 1.83 eV and (+1/0) 1.76 eV below HSE06's conduction-band bottom. Not all of that study's levels are settled.", "At a charge of +2, it has 3 S at 1.98 to 2.07 Å, where Hg had 2 S at 2.39 Å, and lies 0.8 Å off the site, and one S atom has moved 0.9 Å towards the defect's site. At a charge of 0, it has 2 S at 2.01 to 2.08 Å, where Hg had 2 S at 2.39 Å (of which 1 S is now 3.01 Å away), and lies 0.7 Å off the site.", "The defect's own relaxation in DD-RSH-CAM gained 0.07 eV at +2, 0.08 eV at +1 and 0.04 eV at 0.", "The following capture's numbers are only for information, and aren't settled, since one of its two states isn't counted as stable. At a charge of +2 the defect can capture an electron from the conduction-band bottom, which frees 1.49 eV. Its luminescence isn't settled, since a carrier has a wide orbital, which in so small a cell gains too much by exchange with itself, so these numbers are only for information. The atoms then move, by 15.8 amu^½ Å in mass-weighted distance, and give 1.45 eV to phonons, so the emission peaks at 0.03 eV. Of that relaxation, 0.15 eV is the correction for the cell's size, mostly for the ions' polarisation beyond it. The motion and its forces are only those within the cell. By the forces that set off that motion, the phonons' mean energy is 12 meV, and so the Huang–Rhys factor is 118. That makes the band 0.31 eV wide at half its height in the cold, and 0.65 eV at 300 K. The two states' parabolas cross 0.00 eV up, which is the classical barrier to capture without light. Any error in DD-RSH-CAM's gap passes into these energies. This capture is at the level (+2/+1), 0.87 eV above the valence-band top and 1.49 eV below the conduction-band bottom. That isn't among the levels above, since the state at a charge of +1 misses being stable by 0.15 eV where it comes nearest. In that state, with one unpaired electron and 37% of the atoms' spin on one S, it has 2 S at 1.97 to 2.04 Å, where Hg had 2 S at 2.39 Å (of which 1 S is now 3.02 Å away), and lies 0.5 Å off the site.", "No run was made at a negative charge, since the search stops where PBEsol shows no level of the defect's own for more electrons, so such a state isn't ruled out.", "Places off the site weren't searched at a charge of +4, and so small an ion may lie lower at one. Only the nearest neighbours are listed, so longer bonds may be left out."]}, "run_times": {"this_property": ["Our DFT code, r²SCAN DFPT permittivity and Born charges with their ground state (6 atoms, 144 k-points, further k-points of its own for the field's response): 35 s on 4 vCPUs (Intel Xeon).", "Our DFT code, RPA@r²SCAN dielectric matrix at one q-point with its ground state (6 atoms, 4 k-points, 1,283 empty bands, 150 eV screening cutoff): 8 s on 16 vCPUs (AMD EPYC).", "Our DFT code, DD-RSH-CAM single point (6 atoms, 72 k-points): 22 s on 16 vCPUs (AMD EPYC).", "Our DFT code, DD-RSH-CAM's screened stand-in single point with band energies (6 atoms, 72 k-points, bands at 2 k-points): 36 s on 16 vCPUs (Intel Xeon).", "Our DFT code, r²SCAN single point, 2 runs (6 atoms): 6 s (72 k-points) and 11 s (300 k-points) on 4 vCPUs (AMD EPYC).", "Our DFT code, r²SCAN single point with band energies, 4 runs (6 atoms): from 6 s (72 k-points, bands at 12 k-points) to 11 s (72 k-points, bands at 69 k-points) on 4 vCPUs (AMD EPYC), summing to 30 s.", "Our DFT code, HSE06 single point with band energies (6 atoms, 72 k-points, bands at 2 k-points): 20 s on 16 vCPUs (AMD EPYC).", "Our DFT code, r²SCAN DFPT Γ-point phonons, permittivity and Born charges with their ground state (6 atoms, 144 k-points, further k-points of its own for the field's response): 19 s on 16 vCPUs (AMD EPYC).", "pydefect, finite-size charge corrections, 19 runs: 2 to 4 s each on 4 vCPUs, summing to 44 s.", "Its runs, timed or not, include those on the perfect crystal, and the semilocal search for the defect's structures."]}}